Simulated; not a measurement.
{"formula": "Ca2Au4Zn3In", "space_group": "P-4m2", "property": "electric field gradients and quadrupole couplings", "method": {"name": "r²SCAN", "program": "dft", "known_error": "These runs use's own PAW data, which differ from the ground state's."}, "notes": ["The gradients are for atoms at rest. Vzz is the tensor's principal value of largest size. A coupling is the size of eQVzz/h, for the isotope's tabulated quadrupole moment Q (Stone, IAEA, INDC(NDS)-0833, 2021). A site's number counts its element's sites in the structure's order.", "Spin–orbit coupling is left out, which can move the gradients at and beside Au and In. In our tests it moved some heavy elements' by next to nothing, and Bi's in Bi₂Se₃ by over half."], "caution": "Some of these results are doubtful; see the notes after them.", "structure": {"cell": {"a": 4.263, "c": 11.436}, "sites": [["Ca", "2g", 0, 0.5, 0.2418], ["Au", "1a", 0, 0, 0], ["Au", "1b", 0.5, 0.5, 0], ["Au", "2g", 0, 0.5, 0.6524], ["Zn", "1c", 0.5, 0.5, 0.5], ["Zn", "2g", 0, 0.5, 0.8708], ["In", "1d", 0, 0, 0.5]], "relaxed_in": "r²SCAN", "starting_structure": "a calculated one from the Alexandria database"}, "values": {"sites": {"Ca": {"Vzz_1e21_V_per_m2": 1.39, "asymmetry": 0.07, "isotope": "43Ca", "quadrupole_coupling_size_MHz": 1.37, "highest_NQR_line_MHz": 0.293}, "Au1": {"Vzz_1e21_V_per_m2": 8.88, "asymmetry": 0.0, "Vzz_axis": "along c", "isotope": "197Au", "quadrupole_coupling_size_MHz": 117, "highest_NQR_line_MHz": 58.7}, "Au2": {"Vzz_1e21_V_per_m2": 8.3, "asymmetry": 0.0, "Vzz_axis": "along c", "isotope": "197Au", "quadrupole_coupling_size_MHz": 110, "highest_NQR_line_MHz": 54.9}, "Au3": {"Vzz_1e21_V_per_m2": -14.4, "asymmetry": 0.52, "Vzz_axis": "along c (towards a neighbouring Zn)", "isotope": "197Au", "quadrupole_coupling_size_MHz": 191, "highest_NQR_line_MHz": 99.8}, "Zn1": {"Vzz_1e21_V_per_m2": -1.47, "asymmetry": 0.0, "isotope": "67Zn", "quadrupole_coupling_size_MHz": 4.34, "highest_NQR_line_MHz": 1.3}, "Zn2": {"Vzz_1e21_V_per_m2": -4.61, "asymmetry": 0.03, "isotope": "67Zn", "quadrupole_coupling_size_MHz": 13.6, "highest_NQR_line_MHz": 4.08}, "In": {"Vzz_1e21_V_per_m2": -7.2, "asymmetry": 0.0, "isotope": "115In", "quadrupole_coupling_size_MHz": 134, "highest_NQR_line_MHz": 22.4}}}, "ground_state": {"method": "r²SCAN", "program": "dft", "energy_above_hull_meV_per_atom": 34, "magnetic_order": "none"}, "notes_on_the_results": {"notes": ["By Löwdin's projections in the DFT code, Au1's d orbitals hold 9.77 electrons, and dxy + dx²−y² − (dxz + dyz)/2 − dz² is 0.00, with z along the axis of Vzz; Au2's d orbitals hold 9.77 electrons, and dxy + dx²−y² − (dxz + dyz)/2 − dz² is 0.00, with z along the axis of Vzz; Au3's d orbitals hold 9.70 electrons, and dxy + dx²−y² − (dxz + dyz)/2 − dz² is +0.01, with z along the axis of Vzz. These counts move charge from anions to cations, so they compare only between sites with like neighbours, and to about 0.03 electron. A positive imbalance makes Vzz more positive, but uneven p orbitals, which aren't counted, often outweigh it.", "The gradient at Au1, Au2 and Au3 is less sure than the known error says. Those of linear gold(I) were 11 to 38% too small, and those of square-planar gold(III) up to 1.9 mm/s off, most of all where the measured one is near zero.", "At Ca, Zn1, Zn2 and In, a coarser mesh of k-points may change the gradient by up to a quarter, or by 0.04 × 10²¹ V/m² where it is small."]}, "run_times": {"this_property": ["r²SCAN single point with electric field gradients (10 atoms, 1,960 k-points): 3.0 min on 4 vCPUs (Intel Xeon).", "r²SCAN single point with electric field gradients on a coarser k-mesh as a check (10 atoms, 968 k-points): 83 s on 4 vCPUs (Intel Xeon).", "r²SCAN single point (10 atoms, 384 k-points): 51 s on 4 vCPUs (AMD EPYC).", "Together these used 21 vCPU-minutes."]}}